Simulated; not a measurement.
{"formula": "Fr2AmF7", "space_group": "C2/c", "property": "relaxed structure and formation energy", "method": {"name": "r²SCAN", "program": "dft", "known_error": "On compounds of Pa to Cm in our tests, with or without rVV10, it missed over 50 measured formation enthalpies by 0.07 to 0.08 eV per atom and 147 volumes by 2.2% on average."}, "notes": ["DFT took every step of the relaxation. No distortion of lower symmetry was looked for, except any that an order of spins or orbitals brings, so the crystal may be unstable against one.", "The values with spin–orbit coupling rest on a further run, with no atom moved and the spins started along c. All the others leave it out. With Pa to Cm we haven't tested the coupling's effect on the formation energy against measurement, and it can differ much between functionals and between programs.", "The hull is built from a list of measured and predicted phases of these elements, in the same method. Most of those were relaxed by a learned potential and then loosely by DFT, which in a few left the potential's cell as it was.", "The density takes Am's mass number as 243.", "A label such as F1 counts that element's sites, in the structure's order.", "Our list of phases has no other structure of this formula, so none was compared.", "Nearly all the compounds of Am and Fr from which the hull is built are copies of like elements' compounds, so a missing competing phase is likelier than usual.", "A partly filled 5f shell has several states in r²SCAN, and a calculation can end in one that is up to 0.1 eV per atom above the lowest, with another gap and another ranking of the magnetic orders. In our tests against measurement, r²SCAN bound trivalent americium too weakly, by about 0.8 eV for each Am atom, and tetravalent by 0.4. So it can make americium divalent where it really isn't.", "The moments on americium are the spins alone, without the orbital moment. In trivalent americium, the usual kind, the orbital moment cancels the spin, so americium may really have no moment.", "Francium and americium have no stable isotopes, so this crystal is radioactive.", "With spin–orbit coupling a gap in r²SCAN is usually too narrow, so it needn't be nearer the real one than the gap without.", "r²SCAN can choose the wrong magnetic order, or give one to a crystal that really has none."], "caution": "Some of these results are doubtful; see the notes after them.", "values": {"formation_energy_eV_per_atom": -3.082, "energy_above_hull_meV_per_atom": 13, "band_gap_eV": 1.17, "gap_is_direct": false, "least_direct_gap_eV": 1.19, "density_g_per_cm3": 7.27, "volume_Å3_per_atom": 18.79, "magnetic_order": "ferromagnetic", "kind_of_order_is_decided_in_this_method": false, "net_moment_μB_per_formula_unit": 4.0, "formation_energy_with_spin_orbit_eV_per_atom": -3.147, "band_gap_with_spin_orbit_eV": 1.04, "dimensions_of_bonding": 3, "is_polar": false, "nearest_neighbours_Å": {"Am–F": 2.13, "Fr–F": 3.01}, "neighbours": {"Fr": "10 F at 3.01 to 3.37 Å [1 more F at 3.95 Å]", "Am": "9 F (7 at 2.13 to 2.20 and 2 at 2.60 Å)", "F1": "1 Am at 2.15 Å and 4 Fr (2 at 3.09 and 2 at 3.35 Å)", "F2": "2 Am at 2.20 and 2.60 Å (120° apart) and 2 Fr at 3.01 and 3.37 Å", "F3": "1 Am at 2.16 Å and 3 Fr (1 at 3.14, 1 at 3.20 and 1 at 3.32 Å)", "F4": "1 Am at 2.13 Å and 3 Fr (1 at 3.05, 1 at 3.06 and 1 at 3.24 Å)"}, "lowest_mixture_of_other_formulas": [{"formula": "Fr3AmF8", "space_group": "I4/mmm", "share_of_atoms": 0.6, "formation_energy_eV_per_atom": -3.061, "structure_is_by_analogy": true}, {"formula": "FrAmF6", "space_group": "R-3", "share_of_atoms": 0.4, "formation_energy_eV_per_atom": -3.144, "structure_is_by_analogy": true}], "energy_above_that_mixture_meV_per_atom": 13}, "structure": {"cell": {"a": 14.57, "b": 7.347, "c": 8.26, "beta": 121.79}, "sites": [["Fr", "8f", 0.1707, 0.0189, 0.1236], ["Am", "4e", 0, 0.4619, 0.25], ["F", "4e", 0, 0.1686, 0.25], ["F", "8f", 0.0711, 0.3878, 0.0806], ["F", "8f", 0.0965, 0.3016, 0.7809], ["F", "8f", 0.1611, 0.3868, 0.4625]], "relaxed_in": "r²SCAN", "before_relaxation": {"source": "a guess, made by putting other elements into another crystal's structure, with its cell estimated from like compounds, by learned potentials and a fit to DFT's volumes", "space_group": "C2/c", "cell": {"a": 14.987, "b": 7.468, "c": 9.565, "beta": 127.22}, "sites": [["Fr", "8f", 0.173, 0.0359, 0.1076], ["Am", "4e", 0, 0.439, 0.25], ["F", "4e", 0, 0.1416, 0.25], ["F", "8f", 0.0778, 0.3825, 0.1243], ["F", "8f", 0.11, 0.3222, 0.826], ["F", "8f", 0.1586, 0.3676, 0.4987]]}}, "notes_on_the_results": {"notes": ["Through its 9 F, Am shares edges with 2 Am. That count leaves out Fr.", "The formation energy is relative to bcc Fr (a calculated form, as the solid has never been made), distorted double hcp Am (antiferromagnetic in r²SCAN, unlike the real metal) and F₂ molecules.", "The magnetic order is undecided, since the lowest states are too close to rank with confidence.", "The band gap is indirect, from a point near k = (0.08, 0.33, −0.19) to the zone-boundary point k = (0.5, 0.5, −0.5). At their nearest, the two edges' k-points lie 0.28 Å⁻¹ apart. Both edges of the gap belong to the majority spin. The least direct gap within one spin lies at the zone-boundary point k = (0.5, 0.5, −0.5). r²SCAN puts the filled 5f levels of americium too high and the empty ones too low, so the real gap may be much wider than r²SCAN's, as it was by 1.5 to 2 eV in our tests of three dioxides. Here k is in the reciprocal axes of the conventional cell."]}, "run_times": {"relaxation_and_ground_state": ["r²SCAN single point, 5 runs (20 atoms, spin-polarised): from 67 s (3×3×3 k-mesh, light settings) to 2.4 min (24 k-points) on 4 vCPUs (Intel Xeon), summing to 8.1 min.", "r²SCAN single point, 33 runs (spin-polarised): from 26 s (20 atoms, 36 k-points, light settings) to 14 min (80 atoms, 32 k-points) on 16 vCPUs, summing to 78 min.", "r²SCAN single point, 2 runs (spin-polarised, light settings): 5.0 min (40 atoms, 64 k-points) and 8.0 min (80 atoms, 8 k-points) on 32 vCPUs (Intel Xeon).", "r²SCAN relaxation, 4 runs (20 atoms, spin-polarised): from 63 s (48 k-points, 2 steps) to 11 min (45 k-points, 14 steps) on 16 vCPUs (Intel Xeon), summing to 25 min.", "r²SCAN single point with band energies, 3 runs (20 atoms, spin-polarised): from 44 s (16 k-points, bands at 17 k-points) to 2.2 min (128 k-points, bands at 46 k-points) on 16 vCPUs (Intel Xeon), summing to 4.9 min.", "r²SCAN+SOC single point with band energies, 2 runs (20 atoms, 16 k-points): 3.6 min (bands at 17 k-points) and 24 min (with a search for the band edges over many further k-points) on 16 vCPUs (Intel Xeon).", "Together these used 43 vCPU-hours."]}}